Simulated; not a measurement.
{"formula": "Ti4Cr4Si7", "space_group": "I4/mmm", "property": "orbital make-up of the electronic states", "method": {"name": "r²SCAN, with Löwdin's projections of the states", "program": "our DFT code", "known_error": "In our tests on 61 crystals, our DFT code and VASP agreed within 0.05 eV on a centre and 1 point on a share nine times in ten, but another choice of orbitals often changes a share by 10 to 60% of itself, and typically moves a centre by 0.1 eV, or by 0.3 for an early metal's d and 0.7 for a metal's p."}, "notes": ["Our DFT code projects the states on free atoms' orbitals, made orthogonal by Löwdin's method, and our own script averages over energy, so counts and shares are approximate.", "A shell's centre is the mean energy of the middle 80% of its filled states, over all its element's atoms, and its marks are the means around their 10% and 90% points. Its count includes its share of the bonds, so a formally empty shell has one too.", "Energies are from the Fermi level, and states are counted down to −17 eV. A shell may have gaps between its marks, so its centre is a mean and needn't be a level. Weight in a distant band can pull a mark far out, and the centre too.", "Densities of states are of both spins, and are converged to about 5%, except beside narrow peaks and in dips. Those at the Fermi level are averaged over about 0.1 eV, so beside a steep edge they take in its tail.", "The rest of the states lies in shells that aren't named, such as most elements' outer s, or in no orbital, as between the atoms. Most metals' empty p shells aren't projected on, so their neighbours' counts and shares take in part of that weight.", "The remaining notes are on the crystal's structure and ground state.", "r²SCAN puts the magnetic metals Cr, Fe and Co too low in energy beside many of their compounds, so one that has been made can seem unstable, most of all where that element is among its competing phases.", "r²SCAN can give a metal moments that are too large, or that the real one lacks, and can choose the wrong order."], "structure": {"cell": {"a": 12.949, "c": 4.937}, "sites": [["Ti", "8h", 0.3669, 0.3669, 0], ["Ti", "8i", 0.1892, 0, 0], ["Cr", "16k", 0.1509, 0.6509, 0.25], ["Si", "4e", 0, 0, 0.2502], ["Si", "8h", 0.1982, 0.1982, 0], ["Si", "8i", 0.4081, 0, 0], ["Si", "8j", 0.2185, 0.5, 0]], "relaxed_in": "r²SCAN", "starting_structure": "a guess, made by putting other elements into a known structure and scaling its cell"}, "values": {"filled_shells": {"Ti 3d": {"electrons_per_atom": 3.0, "centre_eV": -2.04, "lower_mark_eV": -5.4, "upper_mark_eV": -0.4}, "Cr 3d": {"electrons_per_atom": 5.3, "centre_eV": -2.45, "lower_mark_eV": -5.3, "upper_mark_eV": -0.7}, "Si 3p": {"electrons_per_atom": 2.9, "centre_eV": -3.69, "lower_mark_eV": -7.5, "upper_mark_eV": -1.4}}, "states_at_the_fermi_level_per_eV_per_atom": 0.56, "mean_states_per_eV_per_atom_in_ranges_from_the_fermi_level": {"−1.5 to 0 eV": 0.56, "−0.3 to 0 eV": 0.39, "0 to 0.3 eV": 0.61, "0 to 1.5 eV": 0.82}, "shares_at_the_fermi_level_percent": {"Ti 3d": 49, "Cr 3d": 35, "Si 3p": 10, "the rest": 6}, "states_at_the_fermi_level_per_eV_per_atom_of_its_element": {"Ti 3d": 1.02, "Cr 3d": 0.73, "Si 3p": 0.12}}, "ground_state": {"method": "r²SCAN", "program": "our DFT code", "energy_above_hull_meV_per_atom": 82, "magnetic_order": "antiferromagnetic"}, "notes_on_the_results": {"notes": ["Within 1.5 eV of the Fermi level the density of states, per eV and atom and averaged over about 0.1 eV, is highest (1.19) at +0.95 eV. Within 1.5 eV of the Fermi level it is lowest (0.35) at −0.20 eV."]}, "run_times": {"this_property": ["Our DFT code, r²SCAN single point with density of states (60 atoms, 63 k-points, 325-point k-mesh for the density of states, spin-polarised): 8.4 min on 16 vCPUs (AMD EPYC)."]}}